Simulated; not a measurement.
{"material": "Cd(0001) on MoSi₂(110) (molybdenum disilicide structure)", "family": "metal films on silicides and a germanide", "design": {"metal": "Cd(0001)", "substrate": "MoSi2(110)"}, "interface": "Cd(0001) on MoSi₂(110) (molybdenum disilicide structure)", "metal_structure": "hcp", "model": "A clean film on a clean face, at 0 K. It is strained to a common cell with at least six of its atoms to a layer, and never to a smaller one or a multiple of that, even where the two lattices match, so it usually meets the face at many different sites. The work of adhesion is the work to part them, or twice the metal's surface energy if that is less. The contact angle follows from it by the Young–Dupré equation.", "method": "r²SCAN+rVV10 with PAW at 450 eV, in the DFT code. The learned potential PET-MAD searched for the face's reconstruction and the film's placing, and DFT relaxed the lowest that it found, with the ceramic's lower half held and the film's outer layers rigid. There is no dipole correction. Each material's crystal and surface energy, and an insulator's band edges, were calculated once beforehand, and aren't among this design's timed runs.", "check_against_measurements": {"summary": "No measurement of wetting was found for these crystals, so the values are unchecked. On insulating oxides and halides, the same method's changes were 0.73 J/m² off, against 0.84 for predicting none.", "properties": {}}, "work_of_adhesion_J_per_m2": 0.92, "work_to_part_J_per_m2": 1.37, "work_to_part_before_sides_relax_J_per_m2": 1.45, "work_to_part_by_PET_MAD_J_per_m2": 1.22, "contact_angle_degrees": 0, "metal_surface_energy_J_per_m2": 0.46, "ceramic_surface_energy_mean_of_both_faces_J_per_m2": 2.56, "first_layer_above_highest_ceramic_atom_angstrom": 2.64, "first_layer_to_nearest_ceramic_atom": {"Cd–Mo": {"least_angstrom": 2.97, "mean_angstrom": 3.09}, "Cd–Si": {"least_angstrom": 2.77, "mean_angstrom": 2.97}}, "in_the_top_angstrom_of_a_cell_of_the_bare_face": "2 Si and 1 Mo", "area_angstrom2": 53.0, "film_principal_strains": [-0.0031, -0.0055], "angle_as_laid_between_film_shortest_in_plane_bond_and_face_shortest_repeat_degrees": 10.9, "k_mesh": [4, 4, 1], "crystals": ["MoSi₂ is indexed in I4/mmm, with a = 3.197 Å, c = 7.811 Å, as DFT relaxed it. It started from the Crystallography Open Database's entry 1010282, which PET-MAD relaxed first."], "structure_relaxed_by_PET_MAD": {"cell_angstrom": [[6.761, 3.913, 0.0], [-6.777, 3.913, 0.0], [0.0, 0.0, 28.909]], "elements": ["Mo", "Mo", "Mo", "Si", "Si", "Si", "Si", "Si", "Si", "Mo", "Mo", "Mo", "Si", "Si", "Si", "Si", "Si", "Si", "Mo", "Mo", "Mo", "Si", "Si", "Si", "Si", "Si", "Si", "Mo", "Mo", "Mo", "Si", "Si", "Si", "Si", "Si", "Si", "Cd", "Cd", "Cd", "Cd", "Cd", "Cd", "Cd", "Cd", "Cd", "Cd", "Cd", "Cd", "Cd", "Cd", "Cd", "Cd", "Cd", "Cd", "Cd", "Cd", "Cd", "Cd", "Cd", "Cd", "Cd", "Cd", "Cd", "Cd"], "positions_angstrom": [[1.118, 5.869, 5.577], [-3.395, 5.869, 5.577], [-1.13, 1.956, 5.577], [-3.375, 3.269, 5.5], [-1.127, 7.182, 5.5], [1.137, 3.269, 5.5], [-1.153, 4.557, 5.5], [1.112, 0.644, 5.5], [3.36, 4.557, 5.5], [-2.264, 3.913, 7.746], [0.0, 0.0, 7.746], [2.248, 3.913, 7.746], [0.002, 5.224, 7.746], [2.266, 1.312, 7.746], [-2.246, 1.312, 7.746], [2.23, 6.514, 7.746], [4.494, 2.601, 7.746], [-0.018, 2.601, 7.746], [1.112, 5.875, 10.003], [3.382, 1.95, 10.004], [-1.134, 1.957, 10.016], [-3.373, 3.272, 10.008], [5.649, 3.271, 10.01], [1.14, 3.272, 10.02], [-1.153, 4.556, 10.017], [1.112, 0.645, 10.009], [3.356, 4.556, 10.023], [-2.266, 3.913, 12.252], [-0.016, 7.821, 12.234], [2.246, 3.912, 12.226], [-0.004, 5.222, 12.23], [-4.516, 5.224, 12.222], [-2.255, 1.307, 12.236], [2.239, 6.521, 12.206], [4.503, 2.609, 12.22], [-0.008, 2.61, 12.227], [-3.464, 12.898, 14.848], [0.401, 9.438, 14.838], [-0.649, 12.168, 14.947], [5.158, 11.251, 14.876], [2.262, 11.713, 15.235], [1.2, 14.432, 14.786], [-2.651, 10.091, 14.921], [-2.207, 11.701, 17.85], [-5.092, 12.241, 17.526], [0.69, 11.122, 17.858], [-0.274, 13.937, 17.609], [3.624, 10.567, 17.793], [2.627, 13.39, 17.836], [-1.219, 8.917, 17.651], [-3.493, 12.808, 20.624], [0.382, 9.454, 20.624], [-0.591, 12.249, 20.624], [5.214, 11.131, 20.624], [2.312, 11.69, 20.624], [1.339, 14.485, 20.624], [-2.52, 10.013, 20.624], [-2.201, 11.69, 23.409], [-5.103, 12.249, 23.409], [0.701, 11.131, 23.409], [-0.272, 13.926, 23.409], [3.603, 10.572, 23.409], [2.63, 13.367, 23.409], [-1.228, 8.895, 23.409]]}, "structure_relaxed_by_DFT": {"cell_angstrom": [[6.761, 3.913, 0.0], [-6.777, 3.913, 0.0], [0.0, 0.0, 28.909]], "elements": ["Mo", "Mo", "Mo", "Si", "Si", "Si", "Si", "Si", "Si", "Mo", "Mo", "Mo", "Si", "Si", "Si", "Si", "Si", "Si", "Mo", "Mo", "Mo", "Si", "Si", "Si", "Si", "Si", "Si", "Mo", "Mo", "Mo", "Si", "Si", "Si", "Si", "Si", "Si", "Cd", "Cd", "Cd", "Cd", "Cd", "Cd", "Cd", "Cd", "Cd", "Cd", "Cd", "Cd", "Cd", "Cd", "Cd", "Cd", "Cd", "Cd", "Cd", "Cd", "Cd", "Cd", "Cd", "Cd", "Cd", "Cd", "Cd", "Cd"], "positions_angstrom": [[1.118, 5.869, 5.577], [-3.395, 5.869, 5.577], [-1.13, 1.956, 5.577], [-3.375, 3.269, 5.5], [-1.127, 7.182, 5.5], [1.137, 3.269, 5.5], [-1.153, 4.557, 5.5], [1.112, 0.644, 5.5], [3.36, 4.557, 5.5], [-2.264, 3.913, 7.746], [0.0, 0.0, 7.746], [2.248, 3.913, 7.746], [0.002, 5.224, 7.746], [2.266, 1.312, 7.746], [-2.246, 1.312, 7.746], [2.23, 6.514, 7.746], [4.494, 2.601, 7.746], [-0.018, 2.601, 7.746], [1.109, 5.88, 9.985], [3.391, 1.943, 9.987], [-1.132, 1.956, 10.0], [-3.375, 3.268, 10.028], [5.643, 3.268, 10.037], [1.125, 3.26, 10.006], [-1.146, 4.555, 10.039], [1.117, 0.646, 10.027], [3.374, 4.562, 10.005], [-2.252, 3.916, 12.27], [-0.023, 7.815, 12.251], [2.248, 3.915, 12.125], [0.008, 5.207, 12.256], [-4.502, 5.246, 12.243], [-2.269, 1.298, 12.261], [2.226, 6.498, 12.228], [4.492, 2.616, 12.265], [0.004, 2.601, 12.261], [-3.47, 12.876, 14.845], [0.402, 9.43, 14.875], [-0.643, 12.173, 14.947], [5.165, 11.23, 14.924], [2.265, 11.706, 15.094], [1.209, 14.436, 14.806], [-2.639, 10.076, 14.899], [-2.226, 11.707, 17.713], [-5.117, 12.253, 17.55], [0.675, 11.138, 17.658], [-0.296, 13.941, 17.543], [3.6, 10.574, 17.601], [2.606, 13.399, 17.634], [-1.243, 8.937, 17.554], [-3.501, 12.821, 20.334], [0.374, 9.467, 20.334], [-0.599, 12.262, 20.334], [5.206, 11.144, 20.334], [2.304, 11.703, 20.334], [1.331, 14.498, 20.334], [-2.528, 10.026, 20.334], [-2.209, 11.703, 23.119], [-5.111, 12.262, 23.119], [0.693, 11.144, 23.119], [-0.28, 13.939, 23.119], [3.595, 10.585, 23.119], [2.622, 13.38, 23.119], [-1.236, 8.908, 23.119]]}, "work_of_adhesion_is_capped": "The calculated work to part is larger than the metal's own work of cohesion, so the work of adhesion is the latter. The work to part is the interface's, and a margin of under about 0.1 J/m² doesn't settle which would break first.", "run_times": ["search of a film's placings with PET-MAD (64 atoms): 41 s on 16 vCPUs (AMD EPYC).", "r²SCAN+rVV10 relaxation of a slab, 5 runs (28 to 64 atoms): 49 to 220 s each on 16 vCPUs (AMD EPYC, Intel Xeon)."]}